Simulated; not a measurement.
{"formula": "Ra2AmOsO6", "space_group": "Fm-3m", "property": "relaxed structure and formation energy", "method": {"name": "r²SCAN", "program": "dft", "known_error": "On compounds of Pa to Cm in our tests, with or without rVV10, it missed over 50 measured formation enthalpies by 0.07 to 0.08 eV per atom and 147 volumes by 2.2% on average."}, "notes": ["DFT took every step of the relaxation. No distortion of lower symmetry was looked for, except any that an order of spins or orbitals brings, so the crystal may be unstable against one.", "The values with spin–orbit coupling rest on a further run, with no atom moved and the spins started along c. All the others leave it out. With Pa to Cm we haven't tested the coupling's effect on the formation energy against measurement, and it can differ much between functionals and between programs.", "The hull is built from a list of measured and predicted phases of these elements, in the same method. Most of those were relaxed by a learned potential and then loosely by DFT, which in a few left the potential's cell as it was.", "In our tests the cohesive energies of 22 transition metals missed by 0.4 eV per atom on average, and a compound carries its elements' errors in proportion.", "In our tests the cohesive energies of Th to Cm missed by up to 1 eV per atom.", "The density takes Am's mass number as 243.", "Our list of phases has no other structure of this formula, so none was compared.", "Nearly all the compounds of Am and Ra from which the hull is built are copies of like elements' compounds, so a missing competing phase is likelier than usual.", "A partly filled 5f shell has several states in r²SCAN, and a calculation can end in one that is up to 0.1 eV per atom above the lowest, with another gap and another ranking of the magnetic orders. In our tests against measurement, r²SCAN bound trivalent americium too weakly, by about 0.8 eV for each Am atom, and tetravalent by 0.4. So it can make americium divalent where it really isn't.", "The moments on americium are the spins alone, without the orbital moment. In trivalent americium, the usual kind, the orbital moment cancels the spin, so americium may really have no moment.", "Radium and americium have no stable isotopes, so this crystal is radioactive.", "Without a U, r²SCAN can turn an insulating oxide or halide with moments into a metal.", "The magnetic orders were compared without spin–orbit coupling, which is strong on Os, and can change which is lowest.", "r²SCAN can give a metal moments that are too large, or that the real one lacks, and can choose the wrong order."], "caution": "Some of these results are doubtful; see the notes after them.", "values": {"formation_energy_eV_per_atom": -2.517, "energy_above_hull_meV_per_atom": 0, "cohesive_energy_eV_per_atom": 5.56, "band_gap_eV": 0.0, "states_at_fermi_level_per_eV_per_atom": 0.05, "unenhanced_sommerfeld_coefficient_mJ_per_K2_per_mol_of_atoms": 0.12, "density_g_per_cm3": 10.42, "volume_Å3_per_atom": 15.64, "magnetic_order": "ferrimagnetic", "kind_of_order_is_decided_in_this_method": true, "net_moment_μB_per_formula_unit": 3.0, "formation_energy_with_spin_orbit_eV_per_atom": -2.544, "band_gap_with_spin_orbit_eV": 0.0, "states_at_fermi_level_with_spin_orbit_per_eV_per_atom": 0.1, "dimensions_of_bonding": 3, "is_polar": false, "nearest_neighbours_Å": {"Os–O": 1.98, "Am–O": 2.29, "Ra–O": 3.03}, "neighbours": {"Ra": "12 O at 3.03 Å [RaO₁₂ cuboctahedron]", "Am": "6 O at 2.29 Å [AmO₆ octahedron]", "Os": "6 O at 1.98 Å [OsO₆ octahedron]", "O": "1 Os at 1.98 Å, 1 Am at 2.29 Å and 4 Ra at 3.03 Å"}, "shortest_distances_of_other_pairs_Å": {"Ra–Am": 3.7, "Ra–Os": 3.7}, "lowest_mixture_of_other_formulas": [{"formula": "RaAmO3", "space_group": "R-3c", "share_of_atoms": 0.5, "formation_energy_eV_per_atom": -3.024, "structure_is_by_analogy": true}, {"formula": "Ra3Os2O9", "space_group": "R-3m", "share_of_atoms": 0.467, "formation_energy_eV_per_atom": -2.051, "structure_is_by_analogy": true}, {"formula": "Os", "share_of_atoms": 0.033}], "energy_above_that_mixture_meV_per_atom": -48}, "structure": {"cell": {"a": 8.552}, "sites": [["Ra", "8c", 0.25, 0.25, 0.25], ["Am", "4a", 0, 0, 0], ["Os", "4b", 0.5, 0.5, 0.5], ["O", "24e", 0.268, 0, 0]], "relaxed_in": "r²SCAN", "before_relaxation": {"source": "a guess, made by putting other elements into another crystal's structure, with its cell estimated from like compounds, by learned potentials and a fit to DFT's volumes", "space_group": "Fm-3m", "cell": {"a": 8.534}, "sites": [["Ra", "8c", 0.25, 0.25, 0.25], ["Am", "4a", 0, 0, 0], ["Os", "4b", 0.5, 0.5, 0.5], ["O", "24e", 0.2639, 0, 0]]}}, "notes_on_the_results": {"notes": ["The states at the Fermi level are averaged over about 0.1 eV. Its bands overlap so little that this average may be what gives it most of them, so they and the Sommerfeld coefficient are only rough.", "Through its 12 O, Ra shares faces with 6 Ra, 4 Am and 4 Os, and corners with 12 Ra. Through its 6 O, Am shares faces with 8 Ra, and corners with 6 Os. Through its 6 O, Os shares faces with 8 Ra, and corners with 6 Am.", "The formation energy is relative to bcc Ra, distorted double hcp Am (antiferromagnetic in r²SCAN, unlike the real metal), hcp Os and O₂ molecules.", "The relaxed crystal is itself among the listed phases, one built by analogy with a form of Ba₂SmOsO₆.", "A distortion to a lower symmetry strains the crystal by up to 1.2% and shifts atoms by up to 0.02 Å, which is averaged out in the structure that is given. Before that averaging, Am has 6 O (2 at 2.24 and 4 at 2.32 Å).", "Any gap is under 0.05 eV, as the valence and conduction bands touch or nearly do. They are at most 0.03 eV apart. r²SCAN puts the filled 5f levels of americium too high and the empty ones too low, which can close a gap, and then makes its magnetic order unreliable.", "With spin–orbit coupling it has no gap, as the valence and conduction bands, of both spins together, overlap by at least 0.05 eV."]}, "run_times": {"relaxation_and_ground_state": ["r²SCAN single point, 24 runs (spin-polarised): from 15 s (10 atoms, 4×4×4 k-mesh, light settings) to 3.9 min (20 atoms, 64 k-points, light settings) on 4 vCPUs (Intel Xeon), summing to 23 min.", "r²SCAN single point, 2 runs (spin-polarised): 38 s (40 atoms, 32 k-points, light settings) and 41 s (20 atoms, 256 k-points) on 16 vCPUs.", "r²SCAN relaxation, 7 runs (spin-polarised): from 38 s (10 atoms, 6×6×6 k-mesh, 5 steps) to 3.2 min (20 atoms, 108 k-points, 10 steps) on 16 vCPUs (Intel Xeon), summing to 11 min.", "r²SCAN single point with band energies, 5 runs (10 atoms, 8×8×8 k-mesh, spin-polarised): from 33 s (bands at 10 k-points) to 67 s (bands at 425 k-points) on 16 vCPUs (Intel Xeon), summing to 4.0 min.", "r²SCAN single point with density of states (10 atoms, 5×5×5 k-mesh, 10×10×10 k-mesh for the density of states, spin-polarised): 26 s on 16 vCPUs (Intel Xeon).", "r²SCAN+SOC single point with density of states (10 atoms, 5×5×5 k-mesh, 10×10×10 k-mesh for the density of states): 90 s on 16 vCPUs (AMD EPYC).", "r²SCAN+SOC single point with band energies (10 atoms, 5×5×5 k-mesh, bands at 13 k-points): 2.2 min on 16 vCPUs (Intel Xeon).", "Together these used 7.1 vCPU-hours."]}}